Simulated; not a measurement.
{"formula": "LiAsF6·3H2O", "space_group": "P6_3mc", "property": "orbital make-up of the electronic states", "method": {"name": "r²SCAN+rVV10, with Löwdin's projections of the states", "program": "our DFT code", "known_error": "In our tests on 61 crystals, our DFT code and VASP agreed within 0.05 eV on a centre and 1 point on a share nine times in ten, but another choice of orbitals often changes a share by 10 to 60% of itself, and typically moves a centre by 0.1 eV, or by 0.3 for an early metal's d and 0.7 for a metal's p."}, "notes": ["Our DFT code projects the states on free atoms' orbitals, made orthogonal by Löwdin's method, and our own script averages over energy, so counts and shares are approximate.", "A shell's centre is the mean energy of the middle 80% of its filled states, over all its element's atoms, and its marks are the means around their 10% and 90% points. Its count includes its share of the bonds, so a formally empty shell has one too.", "What a shell has below the lowest energy that is counted, as in the 2s bands of N, O and F, is left out, so its count can be short.", "Energies are from the valence-band top, and states are counted down to −12 eV, or −17 for As 4s. A shell may have gaps between its marks, so its centre is a mean and needn't be a level. Weight in a distant band can pull a mark far out, and the centre too.", "The shares of the highest filled and the lowest empty state are means over any states that are degenerate with them. Those within 0.3 eV can differ, since a flatter band nearby can outweigh that state.", "The rest of the states lies in shells that aren't named, such as most elements' outer s, or in no orbital, as between the atoms. Most metals' empty p shells aren't projected on, so their neighbours' counts and shares take in part of that weight.", "The remaining notes are on the crystal's structure and ground state.", "The gap in r²SCAN+rVV10 is typically 20 to 30% too narrow, by our tests."], "structure": {"cell": {"a": 8.269, "c": 5.285}, "sites": [["Li", "2a", 0, 0, -0.0043], ["H", "12d", 0.0597, 0.3049, 0.2399], ["As", "2b", "1/3", "2/3", 0.8844], ["O", "6c", 0.1115, 0.8885, 0.2461], ["F", "6c", 0.2338, 0.7662, 0.6971], ["F", "6c", 0.4328, 0.5672, 0.076]], "relaxed_in": "r²SCAN+rVV10", "starting_structure": "a calculated one from the Materials Project"}, "values": {"filled_shells": {"H 1s": {"electrons_per_atom": 0.3, "centre_eV": -6.11, "lower_mark_eV": -6.8, "upper_mark_eV": -3.5}, "As 4s": {"electrons_per_atom": 0.6, "centre_eV": -10.07, "lower_mark_eV": -10.1, "upper_mark_eV": -10.0}, "As 4p": {"electrons_per_atom": 0.9, "centre_eV": -6.25, "lower_mark_eV": -6.7, "upper_mark_eV": -5.6}, "O 2p": {"electrons_per_atom": 5.0, "centre_eV": -2.97, "lower_mark_eV": -6.6, "upper_mark_eV": -0.3}, "F 2p": {"electrons_per_atom": 5.5, "centre_eV": -3.45, "lower_mark_eV": -6.4, "upper_mark_eV": -2.0}}, "shares_within_0.3_eV_of_the_valence_band_top_percent": {"O 2p": 98, "F 2p": 1, "the rest": 1}, "shares_within_0.3_eV_of_the_conduction_band_bottom_percent": {"As 4s": 41, "F 2p": 32, "H 1s": 10, "O 2p": 1, "the rest": 16}, "shares_of_the_highest_filled_state_percent": {"O 2p": 99, "the rest": 1}, "shares_of_the_lowest_empty_state_percent": {"As 4s": 39, "F 2p": 29, "H 1s": 11, "O 2p": 1, "the rest": 20}}, "ground_state": {"method": "r²SCAN+rVV10", "program": "our DFT code", "energy_above_hull_meV_per_atom": 0, "magnetic_order": "none"}, "run_times": {"this_property": ["Our DFT code, r²SCAN+rVV10 single point with density of states (34 atoms, 80 k-points, 704-point k-mesh for the density of states): 31 s on 16 vCPUs (AMD EPYC)."]}}